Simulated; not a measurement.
{"formula": "K3RuCl2F6", "space_group": "P-3m1", "property": "magnetic ground state among collinear orders", "method": {"name": "r²SCAN", "program": "dft", "known_error": "On insulators without a U in our tests, it told rightly whether a magnet has a net moment or is an antiferromagnet in 124 of 135, missed measured ordered moments by 0.4 μB on average, and gave an order to 9 of 22 that really have none. Its competing phases and elements may have used any of our builds. Put on one zero, their energies agreed within 0.13 meV per atom in nine of ten, but about one magnetic run in fifty ended in another state."}, "notes": ["The moments are spins alone, and a site's is that within a sphere whose radius is about 0.4 of its atom's shortest bond. That holds only a third to three quarters of a 4d or 5d ion's spin."], "caution": "Some of these results are doubtful; see the notes after them.", "structure": {"cell": {"a": 7.902, "c": 4.368}, "sites": [["K", "3e", 0.5, 0, 0], ["Ru", "1b", 0, 0, 0.5], ["Cl", "2d", "1/3", "2/3", 0.479], ["F", "6i", 0.113, 0.887, 0.7411]], "relaxed_in": "r²SCAN", "starting_structure": "a calculated one from the Alexandria database"}, "values": {"magnetic_order": "antiferromagnetic", "kind_of_order_is_decided_in_this_method": true, "net_moment_μB_per_formula_unit": 0.0, "site_moments_μB": {"Ru": [1.61, -1.61], "F": [0.12, -0.12]}, "list_of_orders": [{"order": "the ground state's order (spins opposed in all of the Ru–Ru pairs at 4.37 Å and 2/3 at 7.90 Å)", "energy_meV_per_magnetic_atom": -3.6}, {"order": "spins opposed in all of the Ru–Ru pairs at 4.37 Å and none at 7.90 Å", "energy_meV_per_magnetic_atom": -3.5}, {"order": "spins opposed in none of the Ru–Ru pairs at 4.37 Å and 2/3 at 7.90 Å", "energy_meV_per_magnetic_atom": 0.0}, {"order": "parallel spins", "energy_meV_per_magnetic_atom": 0}]}, "ground_state": {"method": "r²SCAN", "program": "dft", "energy_above_hull_meV_per_atom": 33}, "notes_on_the_results": {"notes": ["By their coarse meshes of k-points, the list's energies can be several meV off.", "The crystal's relaxation began in space group C2/m with 12 atoms in the primitive cell, and ended within 0.03 Å of the higher symmetry of space group P-3m1.", "Spins are opposed in all of the Ru–Ru pairs at 4.37 Å. The spins form alternating (1 −1 1) layers, 3.7 Å apart.", "This is the lowest state found from nine collinear starts. The list's distances and energies, per Ru, are from rougher runs with fewer k-points, on the structure relaxed from parallel spins. With the two compared states relaxed and with the full k-points, this state lies 3.5 meV per Ru below parallel spins. The list leaves out the state without moments, which lies at +1531.", "Without a U, the gap in r²SCAN of a compound with moments on an open d shell can be several times too narrow.", "The ground state leaves out spin–orbit coupling, which is strong on Ru, and can change or remove the moments, and with them the order and any gap."]}}